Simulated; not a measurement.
{"formula": "KIn2F8", "space_group": "C2/m", "property": "magnetic ground state among collinear orders", "method": {"name": "r²SCAN", "program": "dft", "known_error": "On insulators without a U in our tests, it told rightly whether a magnet has a net moment or is an antiferromagnet in 124 of 135, missed measured ordered moments by 0.4 μB on average, and gave an order to 9 of 22 that really have none. Its competing phases and elements may have used any of our builds. Put on one zero, their energies agreed within 0.13 meV per atom in nine of ten, but about one magnetic run in fifty ended in another state."}, "notes": ["The moments are spins alone, and a site's is that within a sphere whose radius is about 0.4 of its atom's shortest bond.", "A label such as F2 counts that element's sites, in the structure's order.", "Where the moments lie on non-metals, the gap in r²SCAN can be far narrower than a hybrid functional's."], "caution": "Some of these results are doubtful; see the notes after them.", "values": {"magnetic_order": "ferromagnetic", "kind_of_order_is_decided_in_this_method": false, "net_moment_μB_per_formula_unit": 1.0, "magnetisation_T": 0.081, "site_moments_μB": {"F2": 0.47}, "list_of_orders": [{"order": "parallel spins", "energy_meV_per_magnetic_atom": 0}, {"order": "spins opposed in none of the F2–F2 pairs at 2.44 Å, half at 5.92 Å and half at 6.09 Å", "energy_meV_per_magnetic_atom": 0.0}, {"order": "spins opposed in none of the F2–F2 pairs at 2.44 Å, none at 5.92 Å and all at 6.09 Å", "energy_meV_per_magnetic_atom": 0.0}, {"order": "spins opposed in all of the F2–F2 pairs at 2.44 Å, half at 5.92 Å and all at 6.09 Å", "energy_meV_per_magnetic_atom": 1.2}]}, "structure": {"cell": {"a": 6.578, "b": 10.677, "c": 4.088, "beta": 94.48}, "sites": [["K", "2a", 0, 0, 0], ["In", "4h", 0, 0.3068, 0.5], ["F", "4g", 0, 0.2611, 0], ["F", "4i", 0.4414, 0, 0.2098], ["F", "8j", 0.198, 0.1378, 0.5303]], "relaxed_in": "r²SCAN", "starting_structure": "a calculated one from the Alexandria database"}, "ground_state": {"method": "r²SCAN", "program": "dft", "energy_above_hull_meV_per_atom": 24}, "notes_on_the_results": {"notes": ["By their coarse meshes of k-points, the list's energies can be several meV off.", "The magnetic order is undecided, since the lowest states are too close to rank with confidence. One of them has opposed spins and no net moment, and the values are for another.", "This is the lowest state found from 13 collinear starts. The list's distances and energies, per magnetic atom, are from rougher runs with fewer k-points, on the structure relaxed from parallel spins. With the full k-points, and relaxed only where that promised a gain, the best other state lies within 0.1 meV per magnetic atom of it. In the rougher runs, an opposed order at +1.2 meV per magnetic atom has a gap in r²SCAN that is 0.39 eV wider than parallel spins'. The list leaves out further states, from +1.2 up. The atoms that count as magnetic here are 1/4 of the F."]}}